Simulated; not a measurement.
{"formula": "Ta4AlC3", "space_group": "P6_3/mmc", "property": "relaxed structure and ground state", "method": {"name": "r²SCAN", "program": "VASP 6.6.1", "in_general": "The crystal is relaxed with density functional theory in VASP, a plane-wave PAW code, using r²SCAN, a meta-GGA functional, with spin. DFT starts from a learned potential's guess (PET-MAD or PET-OMat) where that lies near the starting structure, and from the starting structure too where the guess goes far. A few collinear magnetic orders are tried wherever a moment survives, and the relaxation keeps the starting symmetry unless such an order lowers it. All this is at 0 K, for perfectly ordered crystals, without zero-point energy, spin–orbit coupling, a Hubbard U or long-range dispersion forces. VASP gives the energies, forces and stresses, and our own optimiser moves the atoms and the cell, with the stress corrected for the finite cutoff.", "caveats": ["Two forms have this group. This is α, of the Ti₄AlN₃ type, and β is calculated apart."]}, "values": {"volume_Å3_per_atom": 12.77, "density_g_per_cm3": 12.79, "formation_energy_eV_per_atom": -0.651, "cohesive_energy_eV_per_atom": 7.9, "band_gap_eV": 0.0, "magnetic_order": "none"}, "structure": {"cell": {"a": 3.124, "c": 24.175}, "sites": [["Ta", "4e", 0, 0, 0.1574], ["Ta", "4f", "1/3", "2/3", 0.0552], ["Al", "2c", "1/3", "2/3", 0.25], ["C", "2a", 0, 0, 0], ["C", "4f", "1/3", "2/3", 0.6079]], "relaxed_in": "r²SCAN", "starting_structure": "a measured one from the Crystallography Open Database", "before_relaxation": {"space_group": "P6_3/mmc", "cell": {"a": 3.112, "c": 24.111}, "sites": [["Ta", "4e", 0, 0, 0.158], ["Ta", "4f", "1/3", "2/3", 0.0548], ["Al", "2c", "1/3", "2/3", 0.25], ["C", "2a", 0, 0, 0], ["C", "4f", "1/3", "2/3", 0.6079]]}}, "measured": ["Measured at an unlisted temperature: a = 3.112 Å and c = 24.111 Å (Etzkorn et al., Inorganic Chemistry, 2007; COD 4307746). The relaxed volume is 1.0% larger. In the measured cell, the relaxed fractional coordinates put every atom within 0.02 Å of its measured place."], "notes_on_the_results": {"notes": ["Relaxed Ta₄AlC₃: space group P6_3/mmc, 16 atoms in the primitive cell, 12.77 Å³ per atom, 12.79 g/cm³", "Neighbours: Ta1 has 3 C at 2.16 Å, 3 Al at 2.87 Å and 9 Ta (3 at 3.06 and 6 at 3.12 Å). Ta2 has 6 C (3 at 2.21 and 3 at 2.24 Å) and 12 Ta (3 at 3.06, 6 at 3.12 and 3 at 3.22 Å) [TaC₆ octahedron]. Al has 6 Ta at 2.87 Å and 6 Al at 3.12 Å [anticuboctahedron]. C1 has 6 Ta at 2.24 Å. C2 has 6 Ta (3 at 2.16 and 3 at 2.21 Å).", "Formation energy: −0.651 eV per atom, from bcc Ta (space group Im-3m), fcc Al (space group Fm-3m) and graphite (space group P6_3/mmc).", "Magnetism: no moments. No lower state came from starting with parallel spins.", "Band gap (r²SCAN): none, so it is a metal. The density of states at the Fermi level, averaged over about 0.1 eV, is 0.35 per eV per atom."]}, "run_times": {"this_calculation": ["VASP, r²SCAN single point, 4 runs (16 atoms): from 3.0 min (36 k-points, spin-polarised, light settings) to 11 min (338 k-points) on 4 vCPUs (Intel Xeon), summing to 27 min.", "The learned potential PET-OMat, finite-difference Hessian to precondition DFT's relaxation, 2 runs (16 atoms): 9 to 14 s each on 4 vCPUs (Intel Xeon).", "VASP, r²SCAN relaxation, 2 runs (16 atoms): 7.1 min (338 k-points, 2 steps) and 8.2 min (200 k-points, 3 steps) on 16 vCPUs (AMD EPYC).", "VASP, r²SCAN single point with band energies (16 atoms, 338 k-points, bands at 90 k-points): 9.6 min on 16 vCPUs (AMD EPYC).", "Together these used 8.5 vCPU-hours."]}}